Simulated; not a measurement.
{"material": "amorphous Sc₀.₉P₀.₁O₁.₆ on GaN", "family": "amorphous insulators on GaN and silicon carbide", "design": {"channel": "GaN", "host": "Sc", "guest": "P", "share": 0.1, "nitrogen": 0}, "what": "one periodic stack of amorphous Sc₀.₉P₀.₁O₁.₆ and GaN(0001), with two interfaces", "formula": "Ga120Sc38H18N120O76P4", "method": "Quenched from the melt with the learned potential PET-MAD, and partly relaxed in r²SCAN with the channel's inner planes held. The barriers use this stack's line-up, HSE06 edges for the channel, and dielectric-dependent PBE0 edges for the vibrating glass. The channel is two mirrored halves, whose backs are capped with hydrogen and face each other across a gap.", "check_against_measurements": {"summary": "Barriers for holes were compared with 18 photoemission values from three groups, mostly of simple oxides on GaN. A change of insulator within one group's values was 0.63 eV off, against 1.03 eV for predicting no change, but among the metal oxides alone it was hardly better than predicting no change. Barriers for electrons failed the same check (1.6 eV off, no better than no change), and oxynitrides, the interface's own dipole and the other properties are unchecked.", "properties": {"barrier for holes": {"bar": "missed, with an error in a change of 0.63 eV, where 0.5 was allowed and predicting no change gives 1.03", "least_change_taken_as_resolved": "0.65 eV"}}, "failed": {"barrier for electrons": "an error in a change of 1.63 eV, against a bar of 0.50 and 1.60 for predicting no change"}}, "known_limit": "Against 12 measured cases on GaN and SiC, ten of this method's conduction edges were within about 0.8 eV, as often high as low. MgO's was about 3 eV too low, and that of an oxide of Al and Ti 1.5 eV too high. So a change in the barrier for electrons between insulators was no better than predicting none.", "caveats": ["By our own rule, a cell is partly crystallised if its cations' strongest Bragg peak is over half a perfect crystal's. Glassy ones have 0.15 to 0.4 of it, and some lie between.", "The hybrid's gaps of these glasses can miss those of real films by about 2 eV either way. Silica's is 9.9 eV against a measured 8.9 (Afanas'ev and Stesmans, 2000), and MgO's barriers on GaN are 2.3 eV for holes and 0.1 for electrons, against a measured 1.2 and 2.8 (Supardan and colleagues, 2019)."], "quench_ps": 13.8, "partly_crystallised": false, "strongest_bragg_peak_of_the_cations": 0.428, "barriers_ev": {"electrons": 2.328, "holes": 0.874}, "r2scan_gap_at_one_k_point_ev": 2.264, "largest_force_left_ev_angstrom": 0.05, "structure_from_learned_potential": {"lattice_angstrom": [[9.567, 5.524, 0.0], [-9.567, 5.524, 0.0], [0.0, 0.0, 44.786]], "sites_fractional": [["Ga", 0.9976, 0.4972, 0.6281], ["Ga", 0.1705, 0.8315, 0.6251], ["Ga", 0.9937, 0.9967, 0.6267], ["Ga", 0.167, 0.3308, 0.6286], ["Ga", 0.3341, 0.6634, 0.6277], ["Ga", 0.3306, 0.1639, 0.6241], ["Ga", 0.502, 0.5079, 0.6256], ["Ga", 0.6808, 0.8324, 0.6259], ["Ga", 0.5033, 0.9999, 0.6247], ["Ga", 0.6612, 0.3377, 0.6255], ["Ga", 0.8276, 0.6717, 0.6274], ["Ga", 0.8317, 0.1672, 0.6243], ["N", 0.1662, 0.6622, 0.6126], ["N", 0.3367, 0.9994, 0.6116], ["N", 0.1664, 0.1673, 0.6118], ["N", 0.3297, 0.4967, 0.6124], ["N", 0.5056, 0.8317, 0.6142], ["N", 0.4962, 0.3353, 0.6124], ["N", 0.665, 0.6629, 0.6091], ["N", 0.8356, 0.0068, 0.6105], ["N", 0.6661, 0.1723, 0.6125], ["N", 0.8318, 0.4995, 0.6134], ["N", 0.0024, 0.8319, 0.6126], ["N", 0.0009, 0.3327, 0.6134], ["Ga", 0.1664, 0.6654, 0.5688], ["Ga", 0.3334, 0.9997, 0.5678], ["Ga", 0.1661, 0.1673, 0.5685], ["Ga", 0.3325, 0.4991, 0.5688], ["Ga", 0.5008, 0.8319, 0.5691], ["Ga", 0.4998, 0.3344, 0.5682], ["Ga", 0.6668, 0.666, 0.5671], ["Ga", 0.8339, 0.0005, 0.5677], ["Ga", 0.6669, 0.1679, 0.568], ["Ga", 0.8337, 0.5006, 0.5691], ["Ga", 0.9998, 0.8329, 0.5689], ["Ga", 0.0011, 0.3338, 0.569], ["N", 0.0, 0.5, 0.5542], ["N", 0.1667, 0.8333, 0.5542], ["N", 0.0, 0.0, 0.5542], ["N", 0.1667, 0.3333, 0.5542], ["N", 0.3333, 0.6667, 0.5542], ["N", 0.3333, 0.1667, 0.5542], ["N", 0.5, 0.5, 0.5542], ["N", 0.6667, 0.8333, 0.5542], ["N", 0.5, 0.0, 0.5542], ["N", 0.6667, 0.3333, 0.5542], ["N", 0.8333, 0.6667, 0.5542], ["N", 0.8333, 0.1667, 0.5542], ["Ga", 0.0, 0.5, 0.5105], ["Ga", 0.1667, 0.8333, 0.5105], ["Ga", 0.0, 0.0, 0.5105], ["Ga", 0.1667, 0.3333, 0.5105], ["Ga", 0.3333, 0.6667, 0.5105], ["Ga", 0.3333, 0.1667, 0.5105], ["Ga", 0.5, 0.5, 0.5105], ["Ga", 0.6667, 0.8333, 0.5105], ["Ga", 0.5, 0.0, 0.5105], ["Ga", 0.6667, 0.3333, 0.5105], ["Ga", 0.8333, 0.6667, 0.5105], ["Ga", 0.8333, 0.1667, 0.5105], ["N", 0.1667, 0.6667, 0.4962], ["N", 0.3333, 1.0, 0.4962], ["N", 0.1667, 0.1667, 0.4962], ["N", 0.3333, 0.5, 0.4962], ["N", 0.5, 0.8333, 0.4962], ["N", 0.5, 0.3333, 0.4962], ["N", 0.6667, 0.6667, 0.4962], ["N", 0.8333, 1.0, 0.4962], ["N", 0.6667, 0.1667, 0.4962], ["N", 0.8333, 0.5, 0.4962], ["N", 0.0, 0.8333, 0.4962], ["N", 1.0, 0.3333, 0.4962], ["Ga", 0.1667, 0.6667, 0.4525], ["Ga", 0.3333, 1.0, 0.4525], ["Ga", 0.1667, 0.1667, 0.4525], ["Ga", 0.3333, 0.5, 0.4525], ["Ga", 0.5, 0.8333, 0.4525], ["Ga", 0.5, 0.3333, 0.4525], ["Ga", 0.6667, 0.6667, 0.4525], ["Ga", 0.8333, 1.0, 0.4525], ["Ga", 0.6667, 0.1667, 0.4525], ["Ga", 0.8333, 0.5, 0.4525], ["Ga", 0.0, 0.8333, 0.4525], ["Ga", 1.0, 0.3333, 0.4525], ["N", 0.0, 0.5, 0.4382], ["N", 0.1667, 0.8333, 0.4382], ["N", 0.0, 0.0, 0.4382], ["N", 0.1667, 0.3333, 0.4382], ["N", 0.3333, 0.6667, 0.4382], ["N", 0.3333, 0.1667, 0.4382], ["N", 0.5, 0.5, 0.4382], ["N", 0.6667, 0.8333, 0.4382], ["N", 0.5, 0.0, 0.4382], ["N", 0.6667, 0.3333, 0.4382], ["N", 0.8333, 0.6667, 0.4382], ["N", 0.8333, 0.1667, 0.4382], ["Ga", 0.0, 0.5, 0.3945], ["Ga", 0.1667, 0.8333, 0.3945], ["Ga", 0.0, 0.0, 0.3945], ["Ga", 0.1667, 0.3333, 0.3945], ["Ga", 0.3333, 0.6667, 0.3945], ["Ga", 0.3333, 0.1667, 0.3945], ["Ga", 0.5, 0.5, 0.3945], ["Ga", 0.6667, 0.8333, 0.3945], ["Ga", 0.5, 0.0, 0.3945], ["Ga", 0.6667, 0.3333, 0.3945], ["Ga", 0.8333, 0.6667, 0.3945], ["Ga", 0.8333, 0.1667, 0.3945], ["N", 0.1667, 0.6667, 0.3802], ["N", 0.3333, 1.0, 0.3802], ["N", 0.1667, 0.1667, 0.3802], ["N", 0.3333, 0.5, 0.3802], ["N", 0.5, 0.8333, 0.3802], ["N", 0.5, 0.3333, 0.3802], ["N", 0.6667, 0.6667, 0.3802], ["N", 0.8333, 1.0, 0.3802], ["N", 0.6667, 0.1667, 0.3802], ["N", 0.8333, 0.5, 0.3802], ["N", 0.0, 0.8333, 0.3802], ["N", 1.0, 0.3333, 0.3802], ["H", 0.3333, 1.0, 0.3575], ["H", 0.1667, 0.1667, 0.3575], ["H", 0.3333, 0.5, 0.3575], ["H", 0.5, 0.8333, 0.3575], ["H", 0.6667, 0.6667, 0.3575], ["H", 0.6667, 0.1667, 0.3575], ["H", 0.8333, 0.5, 0.3575], ["H", 0.0, 0.8333, 0.3575], ["H", 1.0, 0.3333, 0.3575], ["Ga", 0.0036, 0.5007, 0.0], ["Ga", 0.1721, 0.8362, 0.0005], ["Ga", 0.0034, 0.0025, 0.9999], ["Ga", 0.1691, 0.3335, 0.0003], ["Ga", 0.3381, 0.6694, 0.0011], ["Ga", 0.338, 0.1679, 0.9998], ["Ga", 0.5057, 0.5017, 0.0012], ["Ga", 0.6717, 0.8358, 0.0002], ["Ga", 0.5033, 0.0017, 0.9987], ["Ga", 0.6717, 0.3353, 0.9998], ["Ga", 0.8375, 0.6685, 0.0005], ["Ga", 0.8372, 0.169, 0.9981], ["N", 0.1693, 0.6677, 0.0144], ["N", 0.3376, 0.0019, 0.0144], ["N", 0.1705, 0.1679, 0.0141], ["N", 0.3367, 0.5005, 0.0144], ["N", 0.5051, 0.8362, 0.0144], ["N", 0.5039, 0.3341, 0.0145], ["N", 0.6712, 0.6693, 0.0146], ["N", 0.8371, 0.003, 0.014], ["N", 0.6704, 0.1676, 0.0133], ["N", 0.8381, 0.5022, 0.0145], ["N", 0.0042, 0.8359, 0.0142], ["N", 0.0028, 0.3344, 0.0141], ["Ga", 0.1667, 0.6667, 0.058], ["Ga", 0.3342, 0.0004, 0.0578], ["Ga", 0.1673, 0.1667, 0.0578], ["Ga", 0.3336, 0.4999, 0.058], ["Ga", 0.501, 0.8342, 0.0579], ["Ga", 0.5006, 0.3332, 0.058], ["Ga", 0.6674, 0.6673, 0.0581], ["Ga", 0.834, 0.0008, 0.0576], ["Ga", 0.6673, 0.1666, 0.0573], ["Ga", 0.8339, 0.5002, 0.0579], ["Ga", 0.0007, 0.8338, 0.0579], ["Ga", 0.0, 0.3332, 0.0577], ["N", 0.0, 0.5, 0.0723], ["N", 0.1667, 0.8333, 0.0723], ["N", 0.0, 0.0, 0.0723], ["N", 0.1667, 0.3333, 0.0723], ["N", 0.3333, 0.6667, 0.0723], ["N", 0.3333, 0.1667, 0.0723], ["N", 0.5, 0.5, 0.0723], ["N", 0.6667, 0.8333, 0.0723], ["N", 0.5, 0.0, 0.0723], ["N", 0.6667, 0.3333, 0.0723], ["N", 0.8333, 0.6667, 0.0723], ["N", 0.8333, 0.1667, 0.0723], ["Ga", 0.0, 0.5, 0.116], ["Ga", 0.1667, 0.8333, 0.116], ["Ga", 0.0, 0.0, 0.116], ["Ga", 0.1667, 0.3333, 0.116], ["Ga", 0.3333, 0.6667, 0.116], ["Ga", 0.3333, 0.1667, 0.116], ["Ga", 0.5, 0.5, 0.116], ["Ga", 0.6667, 0.8333, 0.116], ["Ga", 0.5, 0.0, 0.116], ["Ga", 0.6667, 0.3333, 0.116], ["Ga", 0.8333, 0.6667, 0.116], ["Ga", 0.8333, 0.1667, 0.116], ["N", 0.1667, 0.6667, 0.1303], ["N", 0.3333, 1.0, 0.1303], ["N", 0.1667, 0.1667, 0.1303], ["N", 0.3333, 0.5, 0.1303], ["N", 0.5, 0.8333, 0.1303], ["N", 0.5, 0.3333, 0.1303], ["N", 0.6667, 0.6667, 0.1303], ["N", 0.8333, 1.0, 0.1303], ["N", 0.6667, 0.1667, 0.1303], ["N", 0.8333, 0.5, 0.1303], ["N", 0.0, 0.8333, 0.1303], ["N", 1.0, 0.3333, 0.1303], ["Ga", 0.1667, 0.6667, 0.174], ["Ga", 0.3333, 1.0, 0.174], ["Ga", 0.1667, 0.1667, 0.174], ["Ga", 0.3333, 0.5, 0.174], ["Ga", 0.5, 0.8333, 0.174], ["Ga", 0.5, 0.3333, 0.174], ["Ga", 0.6667, 0.6667, 0.174], ["Ga", 0.8333, 1.0, 0.174], ["Ga", 0.6667, 0.1667, 0.174], ["Ga", 0.8333, 0.5, 0.174], ["Ga", 0.0, 0.8333, 0.174], ["Ga", 1.0, 0.3333, 0.174], ["N", 0.0, 0.5, 0.1883], ["N", 0.1667, 0.8333, 0.1883], ["N", 0.0, 0.0, 0.1883], ["N", 0.1667, 0.3333, 0.1883], ["N", 0.3333, 0.6667, 0.1883], ["N", 0.3333, 0.1667, 0.1883], ["N", 0.5, 0.5, 0.1883], ["N", 0.6667, 0.8333, 0.1883], ["N", 0.5, 0.0, 0.1883], ["N", 0.6667, 0.3333, 0.1883], ["N", 0.8333, 0.6667, 0.1883], ["N", 0.8333, 0.1667, 0.1883], ["Ga", 0.0, 0.5, 0.232], ["Ga", 0.1667, 0.8333, 0.232], ["Ga", 0.0, 0.0, 0.232], ["Ga", 0.1667, 0.3333, 0.232], ["Ga", 0.3333, 0.6667, 0.232], ["Ga", 0.3333, 0.1667, 0.232], ["Ga", 0.5, 0.5, 0.232], ["Ga", 0.6667, 0.8333, 0.232], ["Ga", 0.5, 0.0, 0.232], ["Ga", 0.6667, 0.3333, 0.232], ["Ga", 0.8333, 0.6667, 0.232], ["Ga", 0.8333, 0.1667, 0.232], ["N", 0.1667, 0.6667, 0.2463], ["N", 0.3333, 1.0, 0.2463], ["N", 0.1667, 0.1667, 0.2463], ["N", 0.3333, 0.5, 0.2463], ["N", 0.5, 0.8333, 0.2463], ["N", 0.5, 0.3333, 0.2463], ["N", 0.6667, 0.6667, 0.2463], ["N", 0.8333, 1.0, 0.2463], ["N", 0.6667, 0.1667, 0.2463], ["N", 0.8333, 0.5, 0.2463], ["N", 0.0, 0.8333, 0.2463], ["N", 1.0, 0.3333, 0.2463], ["H", 0.3333, 1.0, 0.269], ["H", 0.1667, 0.1667, 0.269], ["H", 0.3333, 0.5, 0.269], ["H", 0.5, 0.8333, 0.269], ["H", 0.6667, 0.6667, 0.269], ["H", 0.6667, 0.1667, 0.269], ["H", 0.8333, 0.5, 0.269], ["H", 0.0, 0.8333, 0.269], ["H", 1.0, 0.3333, 0.269], ["Sc", 0.676, 0.6716, 0.9319], ["Sc", 0.6296, 0.9216, 0.7894], ["O", 0.8422, 0.6737, 0.959], ["Sc", 0.0069, 0.8409, 0.6837], ["O", 0.019, 0.1653, 0.7222], ["O", 0.1788, 0.0038, 0.9125], ["O", 0.3195, 0.8122, 0.7193], ["O", 0.3966, 0.0747, 0.8501], ["Sc", 0.3325, 0.9759, 0.6974], ["Sc", 0.7045, 0.8765, 0.8643], ["O", 0.862, 0.3575, 0.7239], ["O", 0.9814, 0.0512, 0.7985], ["O", 0.0552, 0.8385, 0.8517], ["O", 0.6182, 0.3516, 0.6724], ["O", 0.5195, 0.7151, 0.8543], ["O", 0.8877, 0.8433, 0.7162], ["Sc", 0.017, 0.8457, 0.9344], ["O", 0.5249, 0.5641, 0.6651], ["O", 0.1834, 0.8967, 0.7986], ["O", 0.1908, 0.5157, 0.9127], ["P", 0.8569, 0.363, 0.8666], ["O", 0.7037, 0.2604, 0.8571], ["O", 0.9482, 0.3147, 0.8516], ["Sc", 0.8457, 0.013, 0.9316], ["Sc", 0.8391, 0.5037, 0.934], ["O", 0.177, 0.9908, 0.7134], ["O", 0.4792, 0.1853, 0.9059], ["O", 0.6805, 0.9542, 0.9033], ["O", 0.69, 0.5437, 0.7943], ["O", 0.7862, 0.7573, 0.845], ["Sc", 0.7139, 0.4037, 0.8175], ["O", 0.4878, 0.177, 0.7137], ["Sc", 0.0876, 0.4976, 0.7658], ["O", 0.066, 0.0302, 0.6645], ["Sc", 0.5669, 0.0864, 0.8327], ["Sc", 0.699, 0.7063, 0.691], ["O", 0.6818, 0.3556, 0.9592], ["O", 0.3435, 0.8185, 0.9096], ["O", 0.1607, 0.4875, 0.7202], ["O", 0.6309, 0.882, 0.6835], ["O", 0.006, 0.6725, 0.7073], ["Sc", 0.1673, 0.6499, 0.694], ["O", 0.8058, 0.1035, 0.7728], ["O", 0.1762, 0.836, 0.9588], ["O", 0.1736, 0.3337, 0.9584], ["O", 0.2584, 0.2507, 0.8417], ["Sc", 0.9258, 0.2003, 0.8111], ["O", 0.6807, 0.8405, 0.9584], ["P", 0.2586, 0.3761, 0.8275], ["O", 0.723, 0.0193, 0.8318], ["Sc", 0.5189, 0.3382, 0.9339], ["O", 0.5715, 0.41, 0.8458], ["O", 0.573, 0.7203, 0.7964], ["O", 0.3975, 0.3378, 0.7018], ["O", 0.6243, 0.2152, 0.7968], ["Sc", 0.4156, 0.2503, 0.8684], ["O", 0.6945, 0.8619, 0.7499], ["O", 0.0058, 0.4992, 0.9578], ["Sc", 0.6531, 0.6609, 0.7618], ["Sc", 0.1803, 0.171, 0.9301], ["Sc", 0.1643, 0.157, 0.6972], ["O", 0.8579, 0.174, 0.9571], ["O", 0.5139, 0.5068, 0.9595], ["Sc", 0.5238, 0.8356, 0.7266], ["O", 0.3471, 0.1711, 0.9584], ["O", 0.0071, 0.0035, 0.9582], ["O", 0.1699, 0.3279, 0.6711], ["O", 0.2768, 0.6429, 0.7803], ["O", 0.3658, 0.158, 0.6663], ["O", 0.3504, 0.3398, 0.9105], ["O", 0.535, 0.0299, 0.6671], ["O", 0.8468, 0.8225, 0.9071], ["O", 0.9027, 0.3641, 0.7869], ["O", 0.5133, 0.6408, 0.7221], ["Sc", 0.3559, 0.0132, 0.9292], ["O", 0.8765, 0.8048, 0.7747], ["Sc", 0.9985, 0.3192, 0.6999], ["Sc", 0.8257, 0.4913, 0.697], ["O", 0.8768, 0.5056, 0.8539], ["Sc", 0.5964, 0.5922, 0.8286], ["Sc", 0.011, 0.332, 0.9304], ["O", 0.1356, 0.3392, 0.8057], ["Sc", 0.9961, 0.8895, 0.8118], ["O", 0.4929, 0.9896, 0.9578], ["P", 0.6644, 0.0353, 0.6834], ["Sc", 0.3739, 0.6706, 0.8186], ["Sc", 0.9336, 0.7079, 0.7454], ["Sc", 0.5175, 0.8467, 0.9335], ["O", 0.4975, 0.9331, 0.7605], ["O", 0.0044, 0.6765, 0.9113], ["O", 0.1912, 0.8328, 0.6665], ["Sc", 0.334, 0.6451, 0.881], ["O", 0.2629, 0.4788, 0.8515], ["O", 0.3403, 0.6698, 0.96], ["O", 0.876, 0.3735, 0.9011], ["O", 0.07, 0.663, 0.7633], ["O", 0.8021, 0.8319, 0.6549], ["Sc", 0.903, 0.9948, 0.7531], ["P", 0.4763, 0.2662, 0.6894], ["Sc", 0.3453, 0.4984, 0.9367], ["O", 0.3926, 0.473, 0.8094], ["O", 0.8276, 0.6345, 0.668], ["Sc", 0.2856, 0.8251, 0.7716], ["O", 0.9869, 0.4722, 0.6698], ["O", 0.012, 0.1707, 0.9112], ["Sc", 0.8963, 0.6995, 0.8739], ["O", 0.3152, 0.6399, 0.6686], ["O", 0.6648, 0.072, 0.7159], ["O", 0.7383, 0.5707, 0.7279], ["O", 0.8032, 0.1423, 0.6677], ["O", 0.4951, 0.6629, 0.9133], ["Sc", 0.7419, 0.2297, 0.7586], ["Sc", 0.2481, 0.8784, 0.8399], ["Sc", 0.1754, 0.6729, 0.9347], ["O", 0.2542, 0.7069, 0.8494], ["O", 0.4412, 0.8901, 0.8143], ["O", 0.6888, 0.5162, 0.9108], ["Sc", 0.3616, 0.5108, 0.6928]]}, "structure_after_r2scan": {"lattice_angstrom": [[9.567, 5.524, 0.0], [-9.567, 5.524, 0.0], [0.0, 0.0, 44.786]], "sites_fractional": [["Ga", 0.9956, 0.4967, 0.6283], ["Ga", 0.1686, 0.8317, 0.6253], ["Ga", 0.9928, 0.9978, 0.6269], ["Ga", 0.1652, 0.3305, 0.6288], ["Ga", 0.332, 0.6635, 0.6279], ["Ga", 0.3294, 0.1641, 0.6243], ["Ga", 0.5002, 0.5083, 0.6259], ["Ga", 0.6792, 0.8324, 0.6267], ["Ga", 0.5015, 0.0001, 0.6249], ["Ga", 0.6597, 0.3378, 0.626], ["Ga", 0.8256, 0.6704, 0.6275], ["Ga", 0.8297, 0.1669, 0.6247], ["N", 0.1643, 0.6623, 0.6126], ["N", 0.3355, 0.9997, 0.6116], ["N", 0.1659, 0.1677, 0.6118], ["N", 0.3281, 0.497, 0.6124], ["N", 0.5045, 0.8322, 0.6142], ["N", 0.4953, 0.3357, 0.6125], ["N", 0.6638, 0.6635, 0.6093], ["N", 0.8338, 0.0066, 0.6107], ["N", 0.6647, 0.1724, 0.6124], ["N", 0.8301, 0.499, 0.6133], ["N", 0.0002, 0.8322, 0.6128], ["N", 0.999, 0.3321, 0.6135], ["Ga", 0.1662, 0.6654, 0.569], ["Ga", 0.3332, 0.9997, 0.568], ["Ga", 0.1661, 0.1675, 0.5687], ["Ga", 0.3322, 0.4991, 0.569], ["Ga", 0.5008, 0.8319, 0.5694], ["Ga", 0.4996, 0.3346, 0.5684], ["Ga", 0.6667, 0.6662, 0.5674], ["Ga", 0.8337, 0.0005, 0.5679], ["Ga", 0.6668, 0.1681, 0.5682], ["Ga", 0.8335, 0.5005, 0.5693], ["Ga", 0.9995, 0.8329, 0.5691], ["Ga", 0.001, 0.3337, 0.5692], ["N", 0.0, 0.5, 0.5542], ["N", 0.1667, 0.8333, 0.5542], ["N", 0.0, 0.0, 0.5542], ["N", 0.1667, 0.3333, 0.5542], ["N", 0.3333, 0.6667, 0.5542], ["N", 0.3333, 0.1667, 0.5542], ["N", 0.5, 0.5, 0.5542], ["N", 0.6667, 0.8333, 0.5542], ["N", 0.5, 0.0, 0.5542], ["N", 0.6667, 0.3333, 0.5542], ["N", 0.8333, 0.6667, 0.5542], ["N", 0.8333, 0.1667, 0.5542], ["Ga", 0.0, 0.5, 0.5105], ["Ga", 0.1667, 0.8333, 0.5105], ["Ga", 0.0, 0.0, 0.5105], ["Ga", 0.1667, 0.3333, 0.5105], ["Ga", 0.3333, 0.6667, 0.5105], ["Ga", 0.3333, 0.1667, 0.5105], ["Ga", 0.5, 0.5, 0.5105], ["Ga", 0.6667, 0.8333, 0.5105], ["Ga", 0.5, 0.0, 0.5105], ["Ga", 0.6667, 0.3333, 0.5105], ["Ga", 0.8333, 0.6667, 0.5105], ["Ga", 0.8333, 0.1667, 0.5105], ["N", 0.1667, 0.6667, 0.4962], ["N", 0.3333, 1.0, 0.4962], ["N", 0.1667, 0.1667, 0.4962], ["N", 0.3333, 0.5, 0.4962], ["N", 0.5, 0.8333, 0.4962], ["N", 0.5, 0.3333, 0.4962], ["N", 0.6667, 0.6667, 0.4962], ["N", 0.8333, 1.0, 0.4962], ["N", 0.6667, 0.1667, 0.4962], ["N", 0.8333, 0.5, 0.4962], ["N", 0.0, 0.8333, 0.4962], ["N", 1.0, 0.3333, 0.4962], ["Ga", 0.1667, 0.6667, 0.4525], ["Ga", 0.3333, 1.0, 0.4525], ["Ga", 0.1667, 0.1667, 0.4525], ["Ga", 0.3333, 0.5, 0.4525], ["Ga", 0.5, 0.8333, 0.4525], ["Ga", 0.5, 0.3333, 0.4525], ["Ga", 0.6667, 0.6667, 0.4525], ["Ga", 0.8333, 1.0, 0.4525], ["Ga", 0.6667, 0.1667, 0.4525], ["Ga", 0.8333, 0.5, 0.4525], ["Ga", 0.0, 0.8333, 0.4525], ["Ga", 1.0, 0.3333, 0.4525], ["N", 0.0, 0.5, 0.4382], ["N", 0.1667, 0.8333, 0.4382], ["N", 0.0, 0.0, 0.4382], ["N", 0.1667, 0.3333, 0.4382], ["N", 0.3333, 0.6667, 0.4382], ["N", 0.3333, 0.1667, 0.4382], ["N", 0.5, 0.5, 0.4382], ["N", 0.6667, 0.8333, 0.4382], ["N", 0.5, 0.0, 0.4382], ["N", 0.6667, 0.3333, 0.4382], ["N", 0.8333, 0.6667, 0.4382], ["N", 0.8333, 0.1667, 0.4382], ["Ga", 0.0, 0.5, 0.3945], ["Ga", 0.1667, 0.8333, 0.3945], ["Ga", 0.0, 0.0, 0.3945], ["Ga", 0.1667, 0.3333, 0.3945], ["Ga", 0.3333, 0.6667, 0.3945], ["Ga", 0.3333, 0.1667, 0.3945], ["Ga", 0.5, 0.5, 0.3945], ["Ga", 0.6667, 0.8333, 0.3945], ["Ga", 0.5, 0.0, 0.3945], ["Ga", 0.6667, 0.3333, 0.3945], ["Ga", 0.8333, 0.6667, 0.3945], ["Ga", 0.8333, 0.1667, 0.3945], ["N", 0.1667, 0.6667, 0.3802], ["N", 0.3333, 1.0, 0.3802], ["N", 0.1667, 0.1667, 0.3802], ["N", 0.3333, 0.5, 0.3802], ["N", 0.5, 0.8333, 0.3802], ["N", 0.5, 0.3333, 0.3802], ["N", 0.6667, 0.6667, 0.3802], ["N", 0.8333, 1.0, 0.3802], ["N", 0.6667, 0.1667, 0.3802], ["N", 0.8333, 0.5, 0.3802], ["N", 0.0, 0.8333, 0.3802], ["N", 1.0, 0.3333, 0.3802], ["H", 0.3333, 1.0, 0.3575], ["H", 0.1667, 0.1667, 0.3575], ["H", 0.3333, 0.5, 0.3575], ["H", 0.5, 0.8333, 0.3575], ["H", 0.6667, 0.6667, 0.3575], ["H", 0.6667, 0.1667, 0.3575], ["H", 0.8333, 0.5, 0.3575], ["H", 0.0, 0.8333, 0.3575], ["H", 1.0, 0.3333, 0.3575], ["Ga", 0.9998, 0.4985, 0.0002], ["Ga", 0.1688, 0.8345, 0.0006], ["Ga", 1.0, 0.0006, 0.0001], ["Ga", 0.1656, 0.3318, 0.0003], ["Ga", 0.3347, 0.6675, 0.0011], ["Ga", 0.3347, 0.1661, 0.0], ["Ga", 0.502, 0.4998, 0.0011], ["Ga", 0.6683, 0.8342, 0.0003], ["Ga", 0.5, 0.0, 0.9988], ["Ga", 0.6679, 0.3335, 0.0001], ["Ga", 0.834, 0.6667, 0.0007], ["Ga", 0.8338, 0.167, 0.9983], ["N", 0.1662, 0.6661, 0.0144], ["N", 0.3347, 0.0004, 0.0145], ["N", 0.1675, 0.1663, 0.0141], ["N", 0.3335, 0.4988, 0.0144], ["N", 0.5019, 0.8346, 0.0144], ["N", 0.5008, 0.3327, 0.0146], ["N", 0.6678, 0.6675, 0.0146], ["N", 0.8342, 0.0013, 0.0141], ["N", 0.6675, 0.1661, 0.0134], ["N", 0.8349, 0.5005, 0.0146], ["N", 0.0012, 0.8343, 0.0143], ["N", 0.9998, 0.3326, 0.0141], ["Ga", 0.1663, 0.6665, 0.0579], ["Ga", 0.3339, 0.0002, 0.0578], ["Ga", 0.1669, 0.1666, 0.0577], ["Ga", 0.3332, 0.4997, 0.0579], ["Ga", 0.5005, 0.8341, 0.0578], ["Ga", 0.5001, 0.333, 0.058], ["Ga", 0.6669, 0.6671, 0.0581], ["Ga", 0.8335, 0.0006, 0.0576], ["Ga", 0.6669, 0.1663, 0.0572], ["Ga", 0.8336, 0.5, 0.0579], ["Ga", 0.0002, 0.8337, 0.0578], ["Ga", 0.9996, 0.333, 0.0577], ["N", 0.0, 0.5, 0.0723], ["N", 0.1667, 0.8333, 0.0723], ["N", 0.0, 0.0, 0.0723], ["N", 0.1667, 0.3333, 0.0723], ["N", 0.3333, 0.6667, 0.0723], ["N", 0.3333, 0.1667, 0.0723], ["N", 0.5, 0.5, 0.0723], ["N", 0.6667, 0.8333, 0.0723], ["N", 0.5, 0.0, 0.0723], ["N", 0.6667, 0.3333, 0.0723], ["N", 0.8333, 0.6667, 0.0723], ["N", 0.8333, 0.1667, 0.0723], ["Ga", 0.0, 0.5, 0.116], ["Ga", 0.1667, 0.8333, 0.116], ["Ga", 0.0, 0.0, 0.116], ["Ga", 0.1667, 0.3333, 0.116], ["Ga", 0.3333, 0.6667, 0.116], ["Ga", 0.3333, 0.1667, 0.116], ["Ga", 0.5, 0.5, 0.116], ["Ga", 0.6667, 0.8333, 0.116], ["Ga", 0.5, 0.0, 0.116], ["Ga", 0.6667, 0.3333, 0.116], ["Ga", 0.8333, 0.6667, 0.116], ["Ga", 0.8333, 0.1667, 0.116], ["N", 0.1667, 0.6667, 0.1303], ["N", 0.3333, 1.0, 0.1303], ["N", 0.1667, 0.1667, 0.1303], ["N", 0.3333, 0.5, 0.1303], ["N", 0.5, 0.8333, 0.1303], ["N", 0.5, 0.3333, 0.1303], ["N", 0.6667, 0.6667, 0.1303], ["N", 0.8333, 1.0, 0.1303], ["N", 0.6667, 0.1667, 0.1303], ["N", 0.8333, 0.5, 0.1303], ["N", 0.0, 0.8333, 0.1303], ["N", 1.0, 0.3333, 0.1303], ["Ga", 0.1667, 0.6667, 0.174], ["Ga", 0.3333, 1.0, 0.174], ["Ga", 0.1667, 0.1667, 0.174], ["Ga", 0.3333, 0.5, 0.174], ["Ga", 0.5, 0.8333, 0.174], ["Ga", 0.5, 0.3333, 0.174], ["Ga", 0.6667, 0.6667, 0.174], ["Ga", 0.8333, 1.0, 0.174], ["Ga", 0.6667, 0.1667, 0.174], ["Ga", 0.8333, 0.5, 0.174], ["Ga", 0.0, 0.8333, 0.174], ["Ga", 1.0, 0.3333, 0.174], ["N", 0.0, 0.5, 0.1883], ["N", 0.1667, 0.8333, 0.1883], ["N", 0.0, 0.0, 0.1883], ["N", 0.1667, 0.3333, 0.1883], ["N", 0.3333, 0.6667, 0.1883], ["N", 0.3333, 0.1667, 0.1883], ["N", 0.5, 0.5, 0.1883], ["N", 0.6667, 0.8333, 0.1883], ["N", 0.5, 0.0, 0.1883], ["N", 0.6667, 0.3333, 0.1883], ["N", 0.8333, 0.6667, 0.1883], ["N", 0.8333, 0.1667, 0.1883], ["Ga", 0.0, 0.5, 0.232], ["Ga", 0.1667, 0.8333, 0.232], ["Ga", 0.0, 0.0, 0.232], ["Ga", 0.1667, 0.3333, 0.232], ["Ga", 0.3333, 0.6667, 0.232], ["Ga", 0.3333, 0.1667, 0.232], ["Ga", 0.5, 0.5, 0.232], ["Ga", 0.6667, 0.8333, 0.232], ["Ga", 0.5, 0.0, 0.232], ["Ga", 0.6667, 0.3333, 0.232], ["Ga", 0.8333, 0.6667, 0.232], ["Ga", 0.8333, 0.1667, 0.232], ["N", 0.1667, 0.6667, 0.2463], ["N", 0.3333, 1.0, 0.2463], ["N", 0.1667, 0.1667, 0.2463], ["N", 0.3333, 0.5, 0.2463], ["N", 0.5, 0.8333, 0.2463], ["N", 0.5, 0.3333, 0.2463], ["N", 0.6667, 0.6667, 0.2463], ["N", 0.8333, 1.0, 0.2463], ["N", 0.6667, 0.1667, 0.2463], ["N", 0.8333, 0.5, 0.2463], ["N", 0.0, 0.8333, 0.2463], ["N", 1.0, 0.3333, 0.2463], ["H", 0.3333, 1.0, 0.269], ["H", 0.1667, 0.1667, 0.269], ["H", 0.3333, 0.5, 0.269], ["H", 0.5, 0.8333, 0.269], ["H", 0.6667, 0.6667, 0.269], ["H", 0.6667, 0.1667, 0.269], ["H", 0.8333, 0.5, 0.269], ["H", 0.0, 0.8333, 0.269], ["H", 1.0, 0.3333, 0.269], ["Sc", 0.6667, 0.6671, 0.9323], ["Sc", 0.6134, 0.9141, 0.7898], ["O", 0.8344, 0.6695, 0.9593], ["Sc", 0.9992, 0.8408, 0.6834], ["O", 0.0094, 0.163, 0.7223], ["O", 0.1705, 0.9996, 0.9128], ["O", 0.312, 0.811, 0.719], ["O", 0.3791, 0.0675, 0.8502], ["Sc", 0.3262, 0.9758, 0.6976], ["Sc", 0.6879, 0.8702, 0.8641], ["O", 0.8574, 0.3577, 0.7243], ["O", 0.9634, 0.0426, 0.7986], ["O", 0.0372, 0.8292, 0.852], ["O", 0.614, 0.352, 0.6725], ["O", 0.5012, 0.7103, 0.8543], ["O", 0.8829, 0.845, 0.7165], ["Sc", 0.0083, 0.841, 0.9346], ["O", 0.5196, 0.565, 0.6651], ["O", 0.1619, 0.8857, 0.7984], ["O", 0.1801, 0.5101, 0.9132], ["P", 0.8374, 0.354, 0.8671], ["O", 0.6833, 0.2515, 0.8583], ["O", 0.9271, 0.3053, 0.8517], ["Sc", 0.8367, 0.0073, 0.9316], ["Sc", 0.8303, 0.4991, 0.9343], ["O", 0.1709, 0.99, 0.7137], ["O", 0.4684, 0.1797, 0.9061], ["O", 0.6706, 0.9473, 0.9036], ["O", 0.6687, 0.5346, 0.7954], ["O", 0.7675, 0.7495, 0.8461], ["Sc", 0.6908, 0.3955, 0.8192], ["O", 0.4838, 0.1777, 0.7137], ["Sc", 0.0746, 0.4924, 0.7647], ["O", 0.0635, 0.0315, 0.6647], ["Sc", 0.5494, 0.0789, 0.8328], ["Sc", 0.6925, 0.7044, 0.6916], ["O", 0.6728, 0.352, 0.9595], ["O", 0.3337, 0.8135, 0.91], ["O", 0.1544, 0.4861, 0.7195], ["O", 0.6239, 0.8802, 0.6831], ["O", 0.9988, 0.6731, 0.7066], ["Sc", 0.1607, 0.6494, 0.6944], ["O", 0.7897, 0.0966, 0.773], ["O", 0.1682, 0.832, 0.959], ["O", 0.1656, 0.3293, 0.9586], ["O", 0.2388, 0.2433, 0.8431], ["Sc", 0.9088, 0.1938, 0.8113], ["O", 0.6727, 0.8364, 0.9587], ["P", 0.2398, 0.3687, 0.8289], ["O", 0.7039, 0.0119, 0.8318], ["Sc", 0.5104, 0.3332, 0.9339], ["O", 0.5499, 0.4024, 0.8469], ["O", 0.5554, 0.7121, 0.7966], ["O", 0.3938, 0.3382, 0.7016], ["O", 0.6129, 0.2106, 0.7974], ["Sc", 0.3953, 0.2408, 0.8694], ["O", 0.6826, 0.8555, 0.7504], ["O", 0.9972, 0.4946, 0.9582], ["Sc", 0.641, 0.655, 0.7627], ["Sc", 0.1709, 0.1656, 0.9308], ["Sc", 0.1574, 0.1563, 0.698], ["O", 0.8508, 0.169, 0.9574], ["O", 0.5051, 0.5022, 0.9596], ["Sc", 0.5155, 0.8333, 0.7266], ["O", 0.34, 0.1674, 0.9587], ["O", 0.9999, 0.9996, 0.9585], ["O", 0.165, 0.3261, 0.671], ["O", 0.2623, 0.6364, 0.78], ["O", 0.3622, 0.1576, 0.6663], ["O", 0.341, 0.3339, 0.9107], ["O", 0.5307, 0.0304, 0.6671], ["O", 0.8388, 0.8179, 0.9081], ["O", 0.8932, 0.3568, 0.7864], ["O", 0.5057, 0.6387, 0.7218], ["Sc", 0.347, 0.0075, 0.9293], ["O", 0.8593, 0.7944, 0.7752], ["Sc", 0.9903, 0.317, 0.6999], ["Sc", 0.8197, 0.4913, 0.6974], ["O", 0.8565, 0.4963, 0.8545], ["Sc", 0.5769, 0.5854, 0.8295], ["Sc", 0.0007, 0.3266, 0.9303], ["O", 0.1188, 0.331, 0.8068], ["Sc", 0.9774, 0.8801, 0.8124], ["O", 0.4846, 0.9843, 0.9581], ["P", 0.6585, 0.0336, 0.6836], ["Sc", 0.3545, 0.6617, 0.8187], ["Sc", 0.9281, 0.7122, 0.7449], ["Sc", 0.508, 0.8409, 0.9337], ["O", 0.4859, 0.9279, 0.7603], ["O", 0.9946, 0.6713, 0.9117], ["O", 0.1861, 0.8337, 0.6665], ["Sc", 0.3202, 0.6413, 0.8811], ["O", 0.2429, 0.471, 0.8527], ["O", 0.3326, 0.6649, 0.9601], ["O", 0.8615, 0.3664, 0.9014], ["O", 0.061, 0.6593, 0.7614], ["O", 0.7993, 0.8326, 0.6559], ["Sc", 0.8895, 0.9915, 0.7539], ["P", 0.4719, 0.2661, 0.6894], ["Sc", 0.3361, 0.4931, 0.9364], ["O", 0.3741, 0.4661, 0.811], ["O", 0.8208, 0.6327, 0.6679], ["Sc", 0.273, 0.8202, 0.7718], ["O", 0.9797, 0.4702, 0.6697], ["O", 0.0034, 0.1657, 0.9115], ["Sc", 0.8791, 0.6915, 0.875], ["O", 0.3079, 0.6384, 0.6684], ["O", 0.6589, 0.0697, 0.716], ["O", 0.7325, 0.5721, 0.7277], ["O", 0.798, 0.1409, 0.6679], ["O", 0.4863, 0.6577, 0.9134], ["Sc", 0.7327, 0.2283, 0.7592], ["Sc", 0.2302, 0.8713, 0.8397], ["Sc", 0.1653, 0.6678, 0.9351], ["O", 0.2385, 0.7017, 0.8497], ["O", 0.4213, 0.8827, 0.8137], ["O", 0.6816, 0.5136, 0.911], ["Sc", 0.3542, 0.5095, 0.6928]]}, "definitions": "The barrier for holes is the channel's valence edge less the insulator's, and that for electrons is the insulator's conduction edge less the channel's. By our own rule, the glass's valence edge passes over one filled level for every 20 anions, which in oxides usually puts it 0.2 to 0.7 eV under the highest, and with nitrogen can put it further. Its conduction edge passes over up to as many empty levels that are spread over fewer than ten atoms.", "run_times": ["r²SCAN and HSE06 on the channel's crystal (4 atoms): 11 s on 16 vCPUs (Intel Xeon).", "melt, quench and vibrations of the glass with PET-MAD, 6 runs (104 atoms): 1,807 to 1,919 s each on 4 vCPUs (AMD EPYC).", "r²SCAN relaxation of the glass in the DFT code, 6 runs (104 atoms): 83 to 301 s each on 16 vCPUs (AMD EPYC, Intel Xeon).", "levels of the glass in the DFT code, once with HSE06 and twice with dielectric-dependent PBE0, 6 runs (104 atoms): 237 to 452 s each on 16 vCPUs (AMD EPYC, Intel Xeon).", "melt and quench of the insulator on the channel with PET-MAD, 10 runs (286 atoms): 876 to 4,459 s each on 16 vCPUs (AMD EPYC, Intel Xeon).", "r²SCAN relaxation of the stack in the DFT code, 10 runs (376 atoms): 408 to 824 s each on 16 vCPUs (AMD EPYC, Intel Xeon)."]}